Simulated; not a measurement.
{"formula": "Sc3FeRh4", "space_group": "P4/mmm", "property": "magnetic ground state among collinear orders", "method": {"name": "r²SCAN", "program": "dft", "known_error": "On metals of V to Ni other than oxides and halides in our tests, it told rightly whether a magnet has a net moment or is an antiferromagnet in 82 of 96, made strong magnets' net moments 14% too large on average, and gave moments to 13 of 22 that have no magnetic order. Its competing phases and elements may have used any of our builds. Put on one zero, their energies agreed within 0.13 meV per atom in nine of ten, but about one magnetic run in fifty ended in another state."}, "notes": ["The moments are spins alone, and a site's is that within a sphere whose radius is about 0.4 of its atom's shortest bond.", "A label such as Rh2 counts that element's sites, in the structure's order.", "r²SCAN puts the magnetic metals Cr, Fe and Co too low in energy beside many of their compounds, so one that has been made can seem unstable, most of all where that element is among its competing phases.", "Plain r²SCAN's moments in the antiferromagnetic metals that we tested were about right where the measured ones are large, but 1 to 2 μB too high where those are about 2 μB or less. Plain r²SCAN also gives moments, small or large, to many metals that have no magnetic order."], "caution": "Some of these results are doubtful; see the notes after them.", "structure": {"cell": {"a": 3.166, "c": 12.56}, "sites": [["Sc", "1a", 0, 0, 0], ["Sc", "2g", 0, 0, 0.2583], ["Fe", "1b", 0, 0, 0.5], ["Rh", "2h", 0.5, 0.5, 0.129], ["Rh", "2h", 0.5, 0.5, 0.3875]], "relaxed_in": "r²SCAN", "starting_structure": "a calculated one from the Alexandria database"}, "values": {"magnetic_order": "antiferromagnetic", "kind_of_order_is_decided_in_this_method": true, "net_moment_μB_per_formula_unit": 0.0, "site_moments_μB": {"Fe": [3.53, -3.53], "Rh2": [0.6, -0.6]}, "list_of_orders": [{"order": "the ground state's order (spins opposed in none of the Fe–Fe pairs at 3.17 Å, none at 4.48 Å and all at 12.56 Å)", "energy_meV_per_magnetic_atom": -17.5}, {"order": "parallel spins", "energy_meV_per_magnetic_atom": 0}, {"order": "spins opposed in half of the Fe–Fe pairs at 3.17 Å, all at 4.48 Å and all at 12.56 Å", "energy_meV_per_magnetic_atom": 93}, {"order": "spins opposed in half of the Fe–Fe pairs at 3.17 Å, all at 4.48 Å and none at 12.56 Å", "energy_meV_per_magnetic_atom": 96}, {"order": "spins opposed in all of the Fe–Fe pairs at 3.17 Å, none at 4.48 Å and all at 12.56 Å", "energy_meV_per_magnetic_atom": 111}]}, "ground_state": {"method": "r²SCAN", "program": "dft", "energy_above_hull_meV_per_atom": 34}, "notes_on_the_results": {"notes": ["By their coarse meshes of k-points, the list's energies can be several meV off.", "Spins are parallel out to 11.42 Å, and opposed in all of the Fe–Fe pairs at 12.56 Å and in none at 12.67 Å. The spins form alternating (001) layers, 12.6 Å apart.", "This is the lowest state found from nine collinear starts. The list's distances and energies, per Fe, are from rougher runs with fewer k-points, on the structure relaxed from parallel spins. With the full k-points, and relaxed only where that promised a gain, this state lies 18.6 meV per Fe below parallel spins. Relaxing this order promised next to no gain, so its structure is the one to which the parallel start relaxed. The list leaves out further states, from +113 up."]}}